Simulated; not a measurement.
{"formula": "CuHg2GaS4", "space_group": "I-4", "property": "point defect", "of": {"defect": "Cu on Hg's site", "site": ["Hg", "2b", 0, 0, 0.5]}, "method": {"name": "HSE06 supercell at one k-point, with the atoms held where r²SCAN left them after a search in PBEsol, and corrected for its size", "program": "VASP 6.6.1, with our DFT code for the band gap and the permittivities, our DFT code for the step to the valence-band top, and pydefect 0.10.1 for the correction", "known_error": "This sort of defect wasn't checked systematically, but donors' levels deeper than 0.1 eV were 0.3 eV from measured ones on average, and anion vacancies' 0.5 eV. Any check of this hybrid's levels against measurement, here or in the notes, used r²SCAN's step from the supercell's highest filled level to the valence-band top. None was repeated with the hybrid's own step, which is used here. That step is calculated in our DFT code, and is taken to be the same in VASP."}, "notes": ["Where Cu has a partly filled d or f shell, its levels are less sure, since its structures and spins are r²SCAN's, and a hybrid too can misplace such a shell.", "The remaining notes are on the crystal's structure and ground state.", "r²SCAN puts Cu's and Ag's filled d levels too high, so such a compound's gap is typically 0.6 to 1.1 eV too narrow, and can close."], "caution": "Some of these results are doubtful; see the notes after them.", "structure": {"cell": {"a": 5.661, "c": 10.972}, "sites": [["Cu", "2a", 0, 0, 0], ["Hg", "2b", 0, 0, 0.5], ["Hg", "2c", 0, 0.5, 0.25], ["Ga", "2d", 0, 0.5, 0.75], ["S", "8g", 0.2075, 0.2506, 0.8758]], "relaxed_in": "r²SCAN", "starting_structure": "a calculated one from the Alexandria database"}, "values": {"host_band_gap_eV": 0.98, "stable_charges": [0, -1], "transition_levels": [{"charges": "0/-1", "above_valence_band_eV": null, "below_conduction_band_eV": null}]}, "ground_state": {"method": "r²SCAN", "program": "our DFT code", "energy_above_hull_meV_per_atom": 17, "magnetic_order": "none"}, "notes_on_the_results": {"notes": ["Charges from +1 to −3 were calculated, in a supercell of 48 atoms whose images lie 10.5 Å apart. There, at one mean-value k-point, away from Γ, VASP relaxed 14 defect structures with PBEsol, and then, with r²SCAN, the best at each charge that the defect held. A relaxation stops, often at its first step in the second functional, once it is predicted to gain under 4 meV more in the first or 8 meV in the second, and that gain is counted. One that runs out of steps may have up to 50 meV left. The size correction (after Kumagai and Oba) uses a static permittivity of 16 to 21 by axis, from our DFT code's perturbation theory with r²SCAN. That functional gives this crystal a direct gap of only 0.18 eV, so the permittivity is a rough one, from a coarse k-mesh that avoids the points of high symmetry. Of two sites it is on the one that is lowest at a charge of −1, by 0.05 eV in PBEsol. Its other charges were started only there, and on another site its levels may differ.", "VASP then ran HSE06 on three of the defect's structures and on the perfect cell, with the atoms held. Those are the states that were stable in r²SCAN or might become so, and the hybrid hasn't tested any other charge. The valence-band top is the perfect cell's highest level, moved by HSE06's own step from its k-point to the true top, and the gap of 1.0 eV is HSE06's by our DFT code. These values leave out spin–orbit coupling, which narrows the ground state's gap by 0.04 eV. The step from the perfect cell's highest filled level to the valence-band top is 0.14 eV, by two HSE06 runs in our DFT code on r²SCAN's structures: the perfect supercell at its one k-point, and the crystal's own cell on a k-mesh. Having only one k-point shifts that level, usually downwards through the exact exchange, and counting the step from it cancels that error.", "A carrier that is widely spread in r²SCAN isn't shown to be localised in the hybrid. In so small a cell its exchange with itself and the size correction then make its level too deep, so that isn't settled. In our tests such acceptors came out 0.15 to 0.35 eV deeper than measured.", "As the Fermi level rises through the gap, the defect's charge goes from 0 to −1. (0/−1) isn't settled, and came out 0.28 eV above the valence-band top and 0.70 eV below the conduction-band bottom. No positive state was found to be stable in the gap (though the crossing (+1/0) lies only 0.13 eV inside the valence band).", "Counting from the valence-band top, the study from r²SCAN's energies, in the same gap, has (0/−1) at 0.11 eV.", "At a charge of −1, it has 4 S at 2.33 Å, where Hg had 4 S at 2.57 Å. At a charge of 0, with one unpaired electron and 43% of the atoms' spin on three Cu, it has 4 S at 2.34 Å, where Hg had 4 S at 2.57 Å.", "Places off the site weren't searched at a charge of −1, and so small an ion may lie lower at one. Only the nearest neighbours are listed, so longer bonds may be left out."]}, "run_times": {"this_property": ["Our DFT code, r²SCAN single point (8 atoms, 4×4×4 k-mesh): 7 s on 4 vCPUs (AMD EPYC).", "Our DFT code, HSE06 single point, 2 runs (8 atoms, 5×5×5 k-mesh): 52 to 75 s each on 16 vCPUs (AMD EPYC).", "Our DFT code, HSE06 single point with band energies (8 atoms, 5×5×5 k-mesh, bands at 3 k-points): 89 s on 16 vCPUs (AMD EPYC).", "Our DFT code, r²SCAN single point with band energies (8 atoms, 5×5×5 k-mesh, bands at 4 k-points): 8 s on 4 vCPUs (AMD EPYC).", "Our DFT code, r²SCAN DFPT permittivity and Born charges with their ground state (8 atoms, 4×4×4 k-mesh): 1.9 min on 16 vCPUs (AMD EPYC).", "Our DFT code, r²SCAN DFPT Γ-point phonons with their ground state (8 atoms, 4×4×4 k-mesh): 7.2 min on 16 vCPUs (AMD EPYC).", "pydefect, finite-size charge corrections, 16 runs: 2 to 3 s each on 4 vCPUs (Intel Xeon), summing to 35 s.", "Our DFT code, HSE06 single point of the perfect supercell for the step to the valence-band top (48 atoms, 1 k-point): 37 s on 16 vCPUs (Intel Xeon).", "Our DFT code, HSE06 single point with band edges for the step to the valence-band top (8 atoms, 125 k-points): 40 s on 16 vCPUs (Intel Xeon).", "Its runs, timed or not, include those on the perfect crystal, and the semilocal search for the defect's structures."]}}